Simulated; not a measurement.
{"formula": "K2ZnTe2", "space_group": "Ibam", "property": "relaxed structure and formation energy", "method": {"name": "r²SCAN+rVV10", "program": "dft", "known_error": "On compounds with a large volume per atom in our tests, it missed measured formation enthalpies by 0.06 eV per atom and volumes by 1.7% on average. Its competing phases and elements may have used any of our builds. Put on one zero, their energies agreed within 0.13 meV per atom in nine of ten, but about one magnetic run in fifty ended in another state."}, "notes": ["A learned potential took the relaxation's first steps, and DFT finished it. No distortion of lower symmetry was looked for, except any that an order of spins or orbitals brings, so the crystal may be unstable against one.", "The values with spin–orbit coupling rest on a further run, with no atom moved. All the others leave it out.", "The hull is built from a list of measured and predicted phases of these elements, in the same method. Most of those were relaxed by a learned potential and then loosely by DFT, which in a few left the potential's cell as it was.", "The formation energy is relative to bcc K, hcp Zn and trigonal Te.", "Our list of phases has no other structure of this formula, so none was compared.", "The gap in r²SCAN+rVV10 is typically 20 to 30% too narrow, by our tests.", "With spin–orbit coupling a gap in r²SCAN+rVV10 is usually too narrow, so it needn't be nearer the real one than the gap without."], "structure": {"cell": {"a": 7.217, "b": 13.979, "c": 6.883}, "sites": [["K", "8j", 0.1841, 0.359, 0], ["Zn", "4a", 0, 0, 0.25], ["Te", "8j", 0.1959, 0.1076, 0]], "relaxed_in": "r²SCAN+rVV10", "before_relaxation": {"source": "a calculated one from the Materials Project", "space_group": "Ibam", "cell": {"a": 7.287, "b": 14.093, "c": 6.951}, "sites": [["K", "8j", 0.1835, 0.3595, 0], ["Zn", "4a", 0, 0, 0.25], ["Te", "8j", 0.194, 0.1069, 0]]}}, "values": {"formation_energy_eV_per_atom": -1.029, "energy_above_hull_meV_per_atom": 0, "cohesive_energy_eV_per_atom": 2.74, "band_gap_eV": 2.33, "gap_is_direct": false, "least_direct_gap_eV": 2.51, "density_g_per_cm3": 3.81, "volume_Å3_per_atom": 34.72, "magnetic_order": "none", "formation_energy_with_spin_orbit_eV_per_atom": -1.023, "band_gap_with_spin_orbit_eV": 2.1, "least_direct_gap_with_spin_orbit_eV": 2.32, "dimensions_of_bonding": 3, "is_polar": false, "nearest_neighbours_Å": {"Zn–Te": 2.69, "K–Zn": 3.47}, "neighbours": {"K": "2 Zn at 3.47 Å, 6 Te at 3.52 to 3.72 Å and 2 K at 4.35 Å [KTe₆ octahedron, angles 69 to 103°]", "Zn": "4 Te at 2.69 Å, 2 Zn at 3.44 Å and 4 K at 3.47 Å [ZnTe₄ tetrahedron, angles 100 to 117°]", "Te": "2 Zn at 2.69 Å (80° apart) and 6 K at 3.52 to 3.72 Å"}, "lowest_mixture_of_other_formulas": [{"formula": "K6ZnTe4", "space_group": "P6_3mc", "share_of_atoms": 0.733, "formation_energy_eV_per_atom": -1.14, "structure_is_by_analogy": true}, {"formula": "ZnTe", "space_group": "F-43m", "share_of_atoms": 0.267, "formation_energy_eV_per_atom": -0.534, "structure_is_from": "the Materials Project"}], "energy_above_that_mixture_meV_per_atom": -51}, "measured": ["Measured: band gap 3.0 eV (powder, optical)."], "notes_on_the_results": {"notes": ["Through its 4 Te, Zn shares edges with 2 Zn. That count leaves out K.", "The relaxed crystal is itself among the listed phases, one from the Materials Project, and the Materials Project or the COD lists a sample in its space group.", "No moments survive from a start with parallel spins.", "The band gap is indirect, from Γ to the zone-boundary point k = (0, 1, 0). The least direct gap lies at the zone-boundary point k = (0, 1, 0). Here k is in the reciprocal axes of the conventional cell."]}, "run_times": {"relaxation_and_ground_state": ["r²SCAN+rVV10 single point, 2 runs (10 atoms): 6 s (16 k-points) and 10 s (32 k-points, spin-polarised) on 4 vCPUs (Intel Xeon 6975P-C).", "r²SCAN+rVV10 single point (10 atoms, 135 k-points): 5 s on 16 vCPUs (AMD EPYC).", "r²SCAN+rVV10 relaxation (10 atoms, 32 k-points, 5 steps): 11 s on 4 vCPUs (AMD EPYC 9R45).", "r²SCAN+rVV10 single point with band energies, 2 runs (10 atoms, 32 k-points): 6 s (bands at 16 k-points) and 33 s (bands at 61 k-points) on 4 vCPUs.", "r²SCAN+rVV10+SOC single point with band energies (10 atoms, 16 k-points, bands at 11 k-points): 18 s on 4 vCPUs (Intel Xeon 6975P-C).", "r²SCAN+rVV10+SOC single point with band energies (10 atoms, 16 k-points, with a search for the band edges over many further k-points): 3 s on one H100 GPU.", "Together these used 6.9 vCPU-minutes and 3 s of an H100."]}}